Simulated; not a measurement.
{"property": "core-level binding energies and their shifts (XPS)", "surface": "bare Al(111)", "species": "C4F6 (hexafluorobutadiene), after a reaction on the surface. It is split into 2 × F (bonded to the surface's Al) and C4F4 (bonded to the surface's Al). Within the adsorbate 2 C–F bonds opened.", "structure_from": "r²SCAN+rVV10 in our DFT code relaxed it, after a search with a learned potential. That search was for the whole adsorbate and met this product on the way, so other products may lie lower, and the barrier to it wasn't calculated. In that functional it lies at -5.06 eV from the clean slab and the free adsorbate.", "series": ["Core levels of the products of the adsorption of the fluorocarbons on bare Al(111), changing the carbon frame", "Core levels of the products of the adsorption of C4F6 on the close-packed faces of bare metals, changing the metal"], "slab": "The slab was cut from the bulk crystal, with 4 atomic layers. The lowest 2 are held at the bulk's places. Here its cell has 64 Al, 6 F and 4 C in all, on 1.10 nm², which makes 0.91 of the added species per nm².", "definition": "A binding energy is the energy that takes one electron out of that atom's core shell, with the other electrons relaxed and the nuclei held, as in the main line of an X-ray photoelectron spectrum (XPS). It counts from the Fermi level. For a shift from a gas, the clean face's work function is added. A shift is this line less the other, so that a positive one is a higher binding energy. Its initial-state part is the change in the depth of the shell's Kohn–Sham level without a hole, and its final-state part is the rest, which is negative where the hole is better screened. Satellites, multiplets and vibrations are left out.", "method": "Plane-wave PAW DFT in VASP 6.6.1, in r²SCAN, RPBE and PBEsol, all on that one structure, with a cutoff of 450 eV, real-space projectors, Gaussian smearing of 0.15 eV, a Γ-centred 3×3 mesh, and the Coulomb kernel cut off across the vacuum. The PAW files are Al_GW, F and C. Each energy is the difference of two self-consistent total energies, with and without the hole (ΔSCF). The hole is spherical and has no spin, and the rest of the core is frozen. The runs have no spin. The electron goes to the Fermi level. Our own classical correction, for a charge and its mirror image with the calculated dipole, takes out the repulsion of the hole's periodic images. Charges are Bader's, from critic2, and count the hole's own. They're only a rough guide to a shift, since a hole makes its atom's basin swell, and the border between two atoms of one element moves easily. So a species' gain of Bader electrons overstates what the hole draws from the slab, most of all where its atom is bonded to the surface. A bond here is a distance within about 0.4 Å of the sum of two covalent radii.", "scale": "The calculation gives only differences, so each functional is made to match one measured line of each element, which no shift depends on: F 1s at 694.31 eV in HF gas (as given by Beach, 1985); C 1s at 290.84 eV in CH4 gas (as given by Wang and Chong, 2025); Al 2p3/2 at 72.7 eV from the Fermi level in aluminium (as given by Preobrajenski et al., 2021).", "known_errors": "Our lab check was on faces of metals, clean and with atoms or small molecules. r²SCAN missed 19 measured shifts of the substrate's own top atoms by 0.07 eV on average, or 20% of their mean size (RPBE by 0.06 eV and PBEsol by 0.06 eV), and by 0.1 at most, and had the right sign in 15 of the 15 of 0.2 eV or more. It missed 34 binding energies by 0.20 eV on average, or 0.05% (RPBE by 0.26 eV and PBEsol by 0.27 eV), and by 0.7 at most. In a change of those from one species or surface to another it missed by 0.29 eV, or 23% of the changes' mean size. That met our own marks. It had no case like this one, with such a species on this sort of substrate, so these values' errors may be larger. On the molecules by which we chose the PAW files, r²SCAN's shifts differed on average from those of all-electron PySCF, whose whole core relaxes, by 0.03 eV for F (3%; 8 molecules; 0.01 eV in the final-state part alone), 0.05 eV for C (1%; 10 molecules; 0.03 eV in the final-state part alone) and 0.15 eV for Al (6%; 6 molecules; 0.09 eV in the final-state part alone). In tests on Al, Cu or Ru, a line moved by 0.02 eV on average and 0.07 at most with the holes twice as far apart, at the same coverage (6 holes, in PBEsol); by 0.01 eV on average and 0.02 at most with a finer k-mesh (6 holes, in PBEsol); by 0.04 eV on average and 0.14 at most with a cutoff of 600 eV and exact projectors (6 holes, in r²SCAN). At the top of a tall species the holes' distance moved one by 0.11 eV. No thicker slab of a metal was tested. No shift of a surface species from a free molecule was checked against measurements, and such a one also has the error of the face's vacuum level. The lines are for this coverage, and include the field of the species in the other cells. In three PBEsol tests outside metals, a quarter of the coverage moved a line by 0.14 to 0.37 eV, or 14 to 27% of the species' change to the vacuum level. A line also depends on its structure: bonds 0.02 Å shorter moved one molecule's Hf 4f by 0.22 eV.", "substrate": {"about": "Its own lines are of a hole in a supercell of 64 atoms of the bulk crystal, at the slab's calculated lattice. The scales' crystals have lattices of their own, so even a pure metal's line can differ a little from the one that sets its scale.", "binding_energy_eV": {"Al 2p3/2": {"r²SCAN": 72.65, "RPBE": 72.64, "PBEsol": 72.64}}, "clean_face's_work_function_eV": {"r²SCAN": 4.07, "RPBE": 3.97, "PBEsol": 4.1}, "work_function_with_the_species_in_r²SCAN_eV": 5.73}, "lines": [{"line": "F 1s", "atom": "F1", "which_is": "F, bonded to Al of the surface", "atoms_like_it_with_itself": 2, "bond_lengths_ang": {"surface Al": [1.67]}, "height_over_the_clean_face's_outermost_heavy_atom_ang": 2.1, "binding_energy_eV": {"r²SCAN": 683.62, "RPBE": 683.62, "PBEsol": 683.73}, "shifts": [{"from": "free C4F6's F bonded to C (the mean of 4 such atoms, at 694.78 eV in r²SCAN)", "eV": {"r²SCAN": -7.09, "RPBE": -6.98, "PBEsol": -6.93}, "initial-state_part_in_r²SCAN_eV": -4.3, "final-state_part_in_r²SCAN_eV": -2.79}], "in_r²SCAN": {"bader_charge_without_and_with_the_hole_e": [-0.87, -0.07], "species'_gain_of_bader_electrons_with_the_hole": 0.29, "range_of_the_like_atoms'_initial-state_shifts_from_this_one_eV": [0.0, 0.26], "correction_for_the_hole's_images_already_included_eV": -0.02}}, {"line": "C 1s", "atom": "C2", "which_is": "C in C4F4, bonded to C, and to 3 Al of the surface", "atoms_like_it_with_itself": 1, "bond_lengths_ang": {"C": [1.45], "surface Al": [1.98, 1.98, 1.99]}, "height_over_the_clean_face's_outermost_heavy_atom_ang": 1.0, "binding_energy_eV": {"r²SCAN": 282.35, "RPBE": 282.46, "PBEsol": 282.7}, "shifts": [{"from": "free C4F6's C bonded to 2 F and C", "eV": {"r²SCAN": -9.67, "RPBE": -9.29, "PBEsol": -9.17}, "initial-state_part_in_r²SCAN_eV": -5.78, "final-state_part_in_r²SCAN_eV": -3.89}], "in_r²SCAN": {"bader_charge_without_and_with_the_hole_e": [-1.88, -1.98], "species'_gain_of_bader_electrons_with_the_hole": 0.66, "correction_for_the_hole's_images_already_included_eV": 0.0}}, {"line": "C 1s", "atom": "C3", "which_is": "C in C4F4, bonded to 2 F and C, and to Al of the surface", "atoms_like_it_with_itself": 1, "bond_lengths_ang": {"F": [1.4, 1.4], "C": [1.48], "surface Al": [2.08]}, "height_over_the_clean_face's_outermost_heavy_atom_ang": 2.3, "binding_energy_eV": {"r²SCAN": 287.18, "RPBE": 287.09, "PBEsol": 287.26}, "shifts": [{"from": "free C4F6's C bonded to 2 F and C", "eV": {"r²SCAN": -4.85, "RPBE": -4.66, "PBEsol": -4.61}, "initial-state_part_in_r²SCAN_eV": -2.25, "final-state_part_in_r²SCAN_eV": -2.6}], "in_r²SCAN": {"bader_charge_without_and_with_the_hole_e": [0.55, -0.07], "species'_gain_of_bader_electrons_with_the_hole": 0.55, "correction_for_the_hole's_images_already_included_eV": -0.03}}, {"line": "F 1s", "atom": "F4", "which_is": "F in C4F4, bonded to C", "atoms_like_it_with_itself": 4, "bond_lengths_ang": {"C": [1.4]}, "height_over_the_clean_face's_outermost_heavy_atom_ang": 2.9, "binding_energy_eV": {"r²SCAN": 685.38, "RPBE": 685.38, "PBEsol": 685.49}, "shifts": [{"from": "free C4F6's F bonded to C (the weighted mean of 6 such atoms, at 694.24 eV in r²SCAN, which lie from 693.71 to 694.79)", "eV": {"r²SCAN": -4.8, "RPBE": -4.7, "PBEsol": -4.64}, "initial-state_part_in_r²SCAN_eV": -2.16, "final-state_part_in_r²SCAN_eV": -2.64}], "in_r²SCAN": {"bader_charge_without_and_with_the_hole_e": [-0.67, 0.02], "species'_gain_of_bader_electrons_with_the_hole": 0.48, "range_of_the_like_atoms'_initial-state_shifts_from_this_one_eV": [-0.02, 0.4], "correction_for_the_hole's_images_already_included_eV": -0.06}}, {"line": "C 1s", "atom": "C5", "which_is": "C in C4F4, bonded to F and 2 C", "atoms_like_it_with_itself": 1, "bond_lengths_ang": {"F": [1.34], "C": [1.35, 1.48]}, "height_over_the_clean_face's_outermost_heavy_atom_ang": 3.0, "binding_energy_eV": {"r²SCAN": 285.3, "RPBE": 285.26, "PBEsol": 285.45}, "shifts": [{"from": "free C4F6's C bonded to 2 C and F", "eV": {"r²SCAN": -4.8, "RPBE": -4.62, "PBEsol": -4.55}, "initial-state_part_in_r²SCAN_eV": -1.64, "final-state_part_in_r²SCAN_eV": -3.16}], "in_r²SCAN": {"bader_charge_without_and_with_the_hole_e": [0.62, -0.53], "species'_gain_of_bader_electrons_with_the_hole": 0.63, "correction_for_the_hole's_images_already_included_eV": -0.03}}, {"line": "C 1s", "atom": "C6", "which_is": "C in C4F4, bonded to F and 2 C", "atoms_like_it_with_itself": 1, "bond_lengths_ang": {"F": [1.35], "C": [1.35, 1.45]}, "height_over_the_clean_face's_outermost_heavy_atom_ang": 2.4, "binding_energy_eV": {"r²SCAN": 286.22, "RPBE": 286.1, "PBEsol": 286.26}, "shifts": [{"from": "free C4F6's C bonded to 2 C and F", "eV": {"r²SCAN": -3.88, "RPBE": -3.79, "PBEsol": -3.74}, "initial-state_part_in_r²SCAN_eV": -1.02, "final-state_part_in_r²SCAN_eV": -2.86}], "in_r²SCAN": {"bader_charge_without_and_with_the_hole_e": [0.52, -0.54], "species'_gain_of_bader_electrons_with_the_hole": 0.64, "correction_for_the_hole's_images_already_included_eV": -0.03}}, {"line": "Al 2p3/2", "atom": "Al7", "which_is": "surface Al bonded to 6 Al, and to F of the species", "atoms_like_it_with_itself": 1, "bond_lengths_ang": {"Al": [2.78, 2.79, 2.83, 2.86, 2.87, 2.9], "species F": [1.67]}, "height_over_the_clean_face's_outermost_heavy_atom_ang": 0.4, "binding_energy_eV": {"r²SCAN": 72.85, "RPBE": 72.89, "PBEsol": 72.87}, "shifts": [{"from": "the substrate's own line", "eV": {"r²SCAN": 0.2, "RPBE": 0.24, "PBEsol": 0.23}, "initial-state_part_in_r²SCAN_eV": -0.09, "final-state_part_in_r²SCAN_eV": 0.29}], "in_r²SCAN": {"bader_charge_without_and_with_the_hole_e": [1.07, -0.25], "correction_for_the_hole's_images_already_included_eV": 0.0}}, {"line": "Al 2p3/2", "atom": "Al8", "which_is": "surface Al bonded to 8 Al, and to C of the species", "atoms_like_it_with_itself": 3, "bond_lengths_ang": {"Al": "2.69 to 2.93", "species C": [1.98]}, "height_over_the_clean_face's_outermost_heavy_atom_ang": -0.1, "binding_energy_eV": {"r²SCAN": 72.59, "RPBE": 72.62, "PBEsol": 72.63}, "shifts": [{"from": "the substrate's own line", "eV": {"r²SCAN": -0.06, "RPBE": -0.02, "PBEsol": -0.01}, "initial-state_part_in_r²SCAN_eV": -0.13, "final-state_part_in_r²SCAN_eV": 0.07}], "in_r²SCAN": {"bader_charge_without_and_with_the_hole_e": [0.62, -0.78], "range_of_the_like_atoms'_initial-state_shifts_from_this_one_eV": [-0.06, 0.03], "correction_for_the_hole's_images_already_included_eV": 0.0}}, {"line": "Al 2p3/2", "atom": "Al9", "which_is": "surface Al bonded to 9 Al, and to F of the species", "atoms_like_it_with_itself": 1, "bond_lengths_ang": {"Al": "2.73 to 2.99", "species F": [1.68]}, "height_over_the_clean_face's_outermost_heavy_atom_ang": 0.2, "binding_energy_eV": {"r²SCAN": 72.84, "RPBE": 72.88, "PBEsol": 72.86}, "shifts": [{"from": "the substrate's own line", "eV": {"r²SCAN": 0.19, "RPBE": 0.23, "PBEsol": 0.22}, "initial-state_part_in_r²SCAN_eV": -0.07, "final-state_part_in_r²SCAN_eV": 0.26}], "in_r²SCAN": {"bader_charge_without_and_with_the_hole_e": [0.92, -0.41], "correction_for_the_hole's_images_already_included_eV": 0.0}}, {"line": "Al 2p3/2", "atom": "Al10", "which_is": "surface Al bonded to 9 Al, and to C of the species", "atoms_like_it_with_itself": 1, "bond_lengths_ang": {"Al": "2.75 to 2.99", "species C": [1.99]}, "height_over_the_clean_face's_outermost_heavy_atom_ang": 0.1, "binding_energy_eV": {"r²SCAN": 72.77, "RPBE": 72.79, "PBEsol": 72.81}, "shifts": [{"from": "the substrate's own line", "eV": {"r²SCAN": 0.12, "RPBE": 0.15, "PBEsol": 0.16}, "initial-state_part_in_r²SCAN_eV": 0.08, "final-state_part_in_r²SCAN_eV": 0.04}], "in_r²SCAN": {"bader_charge_without_and_with_the_hole_e": [0.79, -0.38], "correction_for_the_hole's_images_already_included_eV": 0.0}}], "agreement_of_the_functionals": {"shifts_whose_sign_they_agree_on": 9, "shifts_whose_sign_they_disagree_on": 0, "other_shifts_within_0.1_eV_of_zero_in_one_or_more": 1, "their_mean_span": "0.16 eV, or 5% of the shifts' mean size"}, "clean_face's_top_atoms'_binding_energies_in_r²SCAN_eV": ["Al bonded to 9 Al, 0.0 Å deep: 72.58", "Al bonded to 12 Al, 2.3 Å deep: 72.63"], "structure": {"about": "In Å, with z along the outward normal. The atoms with lines are numbered, and the rest of the species and the slab's nearest atoms follow.", "cell_ang": [[11.281, 0.0, 0.0], [-5.641, 9.77, 0.0], [0.0, 0.0, 22.0]], "atoms": ["F1 0.00 0.00 0.00", "C2 4.34 0.73 -1.11", "C3 4.28 -2.10 0.27", "F4 5.32 -2.87 0.80", "C5 4.35 -0.77 0.92", "C6 4.37 0.44 0.31", "Al7 0.05 0.04 -1.67", "Al8 5.89 0.05 -2.12", "Al9 1.41 2.59 -1.84", "Al10 4.40 2.53 -1.95", "F 1.87 2.45 -0.23", "F 4.47 1.51 1.13", "F 4.39 -0.82 2.25", "F 3.12 -2.74 0.74", "Al 2.80 0.01 -2.13", "Al 4.35 -2.42 -1.79", "Al 8.58 0.06 -2.10", "Al -1.30 2.52 -2.11", "Al 7.18 0.88 -4.40", "Al 5.73 -1.57 -4.35", "Al 5.76 4.93 -2.00", "Al 0.12 5.00 -2.10", "Al 7.17 -2.38 -2.08", "Al -1.32 -2.40 -2.10", "Al 5.74 3.29 -4.33", "Al 2.95 4.97 -2.06", "Al 2.91 3.27 -4.27", "Al 7.26 2.56 -2.10", "Al 1.50 -2.41 -2.07", "Al 4.33 0.89 -4.43", "Al 0.11 3.33 -4.37", "Al 1.49 0.91 -4.30", "Al 0.11 -1.52 -4.34", "Al -1.28 0.87 -4.37", "Al 8.57 4.97 -2.08"]}, "run_times": ["the ground state of a slab in VASP, in PBEsol and then RPBE and then r²SCAN (74 atoms): 684 s on 16 vCPUs (AMD EPYC).", "a core hole of a slab in VASP, in PBEsol and then RPBE and then r²SCAN, 10 runs (74 atoms): 487 to 1,074 s each on 16 vCPUs (AMD EPYC, Intel Xeon)."]}